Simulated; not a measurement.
{"formula": "RbV2SbO8", "space_group": "Pnma", "property": "band gap", "method": {"name": "HSE06, without phonons or spin–orbit coupling, but for the values that name the coupling", "program": "dft"}, "notes": ["HSE06's band edges were sought on its k-mesh, at points where the ground state's bands lie at or near their edges, and where its own levels pointed to a narrower gap. So a place that symmetry doesn't fix is usually taken from those bands, and is only rough.", "The change that spin–orbit coupling makes to the gap is from HSE06 made self-consistent with it.", "Coordinates of k are in the reciprocal axes of the conventional cell."], "values": {"band_gap_eV": 4.57, "gap_type": "indirect", "valence_top_at": "zone-boundary point k = (0, 0, 0.5)", "conduction_bottom_at": "near k = (0.02, 0.46, 0.01)", "least_direct_gap_eV": 4.66, "least_direct_gap_at": "zone-boundary point k = (0, 0.5, 0.5)", "band_gap_with_spin_orbit_eV": 4.57, "least_direct_gap_with_spin_orbit_eV": 4.66}, "structure": {"cell": {"a": 14.912, "b": 5.563, "c": 8.754}, "sites": [["Rb", "4c", 0.1118, 0.25, 0.0511], ["V", "4c", 0.2164, 0.25, 0.4823], ["V", "4c", 0.4784, 0.25, 0.7952], ["Sb", "4c", 0.3752, 0.25, 0.1734], ["O", "4c", 0.1315, 0.25, 0.3718], ["O", "4c", 0.3156, 0.25, 0.3744], ["O", "4c", 0.3945, 0.25, 0.6801], ["O", "4c", 0.4448, 0.25, 0.9827], ["O", "8d", 0.0437, 0.5022, 0.7561], ["O", "8d", 0.2105, 0.508, 0.5978]], "relaxed_in": "r²SCAN", "starting_structure": "a measured one from the Crystallography Open Database"}, "ground_state": {"method": "r²SCAN", "program": "dft", "energy_above_hull_meV_per_atom": 0, "band_gap_eV": 3.42, "band_gap_with_spin_orbit_eV": 3.42, "magnetic_order": "none"}, "notes_on_the_results": {"on_the_method": {"known_error": "In our tests on 35 oxides of early transition metals to which it gave over 4 eV, HSE06's gap was always wider than the measured one, mostly an edge of absorption, by 1.0 eV on average."}}, "run_times": {"this_property": ["HSE06 single point with band energies (48 atoms, 8 k-points, bands at 5 k-points): 64 s on 32 vCPUs (AMD EPYC).", "HSE06 single point with band energies (48 atoms, 6 k-points, bands at 4 k-points): 50 s on 16 vCPUs (AMD EPYC).", "HSE06+SOC single point with band energies (48 atoms, 6 k-points, bands at 4 k-points): 4.7 min on 32 vCPUs (AMD EPYC).", "Together these used 3.3 vCPU-hours."]}}